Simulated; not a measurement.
{"formula": "Mg2Ag2In", "space_group": "C2/c", "property": "plasma frequency and Fermi velocity", "method": {"name": "r²SCAN", "program": "The DFT code and BoltzTraP2 26.3.1", "known_error": "In our tests on 28 metals, its plasma frequencies missed the measured ones by 13% in the median and were mostly too high, most of all in the magnets Fe and FeSn, at 1.7 and 2.6 times the measured."}, "notes": ["BoltzTraP2 interpolated the bands from 6582 irreducible k-points. The sums over the Fermi surface are at 300 K, without spin–orbit coupling. The plasma frequency is Drude's, unscreened. All electrons are taken to have one mean free path λ, which isn't calculated. Correlations that make electrons heavier are left out."], "structure": {"cell": {"a": 10.119, "b": 5.232, "c": 7.762, "beta": 110.4}, "sites": [["Mg", "8f", 0.1865, 0.1616, 0.1488], ["Ag", "8f", 0.1082, 0.3314, 0.4581], ["In", "4e", 0, 0.7938, 0.25]], "relaxed_in": "r²SCAN", "starting_structure": "a calculated one from the Alexandria database"}, "values": {"plasma_frequency_eV": 6.32, "rms_fermi_velocity_1e5_m_per_s": 10.8, "resistivity_times_mean_free_path_1e-16_ohm_m2": 13.8, "lowest_plasma_frequency_eV": 5.83, "highest_plasma_frequency_eV": 6.71, "resistivity_times_mean_free_path_along_best_axis_1e-16_ohm_m2": 12.5, "resistivity_times_mean_free_path_along_worst_axis_1e-16_ohm_m2": 15.8}, "ground_state": {"method": "r²SCAN", "program": "dft", "energy_above_hull_meV_per_atom": 18, "magnetic_order": "none"}, "notes_on_the_results": {"notes": ["The plasma frequency is 6.71 eV along b, 6.39 at 4° from c and 5.83 at 4° from the normal to the bc plane, with a root mean square of 6.32. On their own k-mesh, these sums have 0.25 states per eV and atom at the Fermi level.", "The resistivity times λ is 12.5 × 10⁻¹⁶ Ω m² along b, 13.5 at 2° from c and 15.8 at 2° from the normal to the bc plane, with a harmonic mean of 13.8."]}, "run_times": {"this_property": ["r²SCAN single point with band energies, 14 runs (10 atoms, 240 k-points): from 12 s (bands at 113 k-points) to 39 s (bands at 1,316 k-points) on 16 vCPUs (AMD EPYC), summing to 6.1 min.", "BoltzTraP2, band interpolation and Boltzmann transport, 4 runs (10 atoms, 4 bands): from 8 s (113 irreducible k-points) to 32 s (2,341 irreducible k-points) on 4 vCPUs (AMD EPYC), summing to 62 s.", "BoltzTraP2, band interpolation and Boltzmann transport (10 atoms, 4 bands, 6,582 irreducible k-points): 1.7 min on 32 vCPUs (Intel Xeon).", "Together these used 2.6 vCPU-hours."]}}